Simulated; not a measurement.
{"formula": "Na4Ac3PuS8", "space_group": "R-3m", "property": "electric field gradients and quadrupole couplings", "method": {"name": "r²SCAN+rVV10", "program": "dft", "known_error": "In our tests on 74 crystals, none a known magnet or with a U, 83 quadrupole couplings lay typically 10% from the measured ones, but small ones can be far off, and in four salts with nearly degenerate d orbitals Fe's Mössbauer splittings were mostly 1.6 to 3 times too large."}, "notes": ["The gradients are for atoms at rest. Vzz is the tensor's principal value of largest size. A coupling is the size of eQVzz/h, for the isotope's tabulated quadrupole moment Q (Stone, IAEA, INDC(NDS)-0833, 2021). A site's number counts its element's sites in the structure's order.", "Spin–orbit coupling is left out, which can move the gradients at and beside Pu. In our tests it moved some heavy elements' by next to nothing, and Bi's in Bi₂Se₃ by over half.", "We haven't compared a gradient at Ac with measurement, so the known error doesn't cover it.", "The remaining notes are on the crystal's structure and ground state.", "A partly filled 5f shell has several states in r²SCAN, and a calculation can end in one that is up to 0.1 eV per atom above the lowest, with another gap and another ranking of the magnetic orders.", "r²SCAN puts the filled 5f levels of plutonium too high and the empty ones too low, so the real gap may be much wider than r²SCAN's.", "With spin–orbit coupling a gap in r²SCAN+rVV10 is usually too narrow, so it needn't be nearer the real one than the gap without.", "r²SCAN+rVV10 can choose the wrong magnetic order, or give one to a crystal that really has none."], "caution": "Some of these results are doubtful; see the notes after them.", "values": {"sites": {"Na1": {"Vzz_1e21_V_per_m2": 0.21, "asymmetry": 0.15, "Vzz_axis": "at 54° to its shortest bond (to S)", "isotope": "23Na", "quadrupole_coupling_size_MHz": 0.516, "highest_NQR_line_MHz": 0.259}, "Na2": {"Vzz_1e21_V_per_m2": -0.154, "asymmetry": 0.87, "isotope": "23Na", "quadrupole_coupling_size_MHz": 0.388, "highest_NQR_line_MHz": 0.217}, "Ac": {"Vzz_1e21_V_per_m2": 13.4, "asymmetry": 0.36}, "Pu": {"Vzz_1e21_V_per_m2": null}, "S1": {"Vzz_1e21_V_per_m2": 0.29, "asymmetry": 0.05, "isotope": "33S", "quadrupole_coupling_size_MHz": 0.479, "highest_NQR_line_MHz": 0.239}, "S2": {"Vzz_1e21_V_per_m2": 1.84, "asymmetry": 0.06, "isotope": "33S", "quadrupole_coupling_size_MHz": 3.08, "highest_NQR_line_MHz": 1.54}}}, "structure": {"cell": {"a": 8.562, "c": 19.725}, "sites": [["Na", "3a", 0, 0, 0], ["Na", "9e", 0.5, 0, 0], ["Ac", "9d", 0.5, 0, 0.5], ["Pu", "3b", 0, 0, 0.5], ["S", "6c", 0, 0, 0.2494], ["S", "18h", 0.1602, 0.8398, 0.5802]], "relaxed_in": "r²SCAN+rVV10", "starting_structure": "a calculated one from the Alexandria database"}, "ground_state": {"method": "r²SCAN+rVV10", "program": "dft", "energy_above_hull_meV_per_atom": 16, "magnetic_order": "ferromagnetic", "kind_of_order_is_decided_in_this_method": false}, "notes_on_the_results": {"notes": ["In 10²¹ V/m², Vzz comes out as +11.3 (asymmetry 0.56) at Pu. That isn't given as a value, since the f shell may be partly filled, and this calculation can't be relied on for which of its orbitals are filled.", "The gradients are those of the magnetic state, whose order, uneven filling of the orbitals or slight distortion can give a site a gradient or an asymmetry that the structure's symmetry forbids. Where it makes a site's atoms differ, the largest is given. Vzz runs from −0.154 to −0.147 at Na2 and from +1.41 to +1.84 at S2. An NQR line leaves out the hyperfine field of that order, which would split it.", "Where the asymmetry is near 1, Vzz's sign and axis say little.", "The remaining notes are on the crystal's structure and ground state.", "The ground state's moments on plutonium are the spins alone, without the orbital moments that spin–orbit coupling brings. The real moments on plutonium, and their order, may be quite different, or they may vanish.", "The magnetic order is undecided, since the lowest states are too close to rank with confidence. The spins lie 8.2 Å or more apart and hardly couple, so they would be paramagnetic at all but the lowest temperatures."]}, "run_times": {"this_property": ["r²SCAN+rVV10 single point with electric field gradients (16 atoms, 105 k-points, spin-polarised): 43 s on 16 vCPUs (AMD EPYC)."]}}